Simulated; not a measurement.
{"formula": "Cd2SnGeAs4", "space_group": "I-4", "property": "surface energy and work function", "of": {"face": "(0 0 1)", "terminations": ["half a plane of As, with CdGe at 1.39 Å beneath it as cut", "half a plane of As, with CdSn at 1.52 Å beneath it as cut"]}, "method": {"name": "r²SCAN+rVV10 on a slab", "program": "dft", "known_error": "In our r²SCAN tests, work functions were 0.2 eV too low on average and up to 0.7 (37 faces of 16 crystals), and five elements' mean surface energies within 21% of measurement; compounds' are untested."}, "notes": ["The surface stress is rough: in our test on one face of a metal, it went from 0.8 to 1.9 N/m with the mesh and the thickness.", "The cut leaves half of one plane on each side, and a face that ends in a whole plane can have very different values.", "The cut breaks 5.5 Cd–As (2.63 to 2.65 Å), 2.7 Ge–As (2.44 Å) and 2.7 Sn–As (2.61 Å) bonds per nm², for the two new faces together.", "The slab's two sides differ, so its energy and stress are their means, and any pair of numbers is in the order of the terminations.", "The slab is bare and stoichiometric. A learned potential (PET-OMat) chose its cut and starting positions, from which r²SCAN+rVV10 relaxed it, with its middle held. A reconstruction may have been missed, and no other thickness was tried.", "The values leave out spin–orbit coupling."], "caution": "Some of these results are doubtful; see the notes after them.", "structure": {"cell": {"a": 6.034, "c": 11.614}, "sites": [["Cd", "2a", 0, 0, 0], ["Cd", "2c", 0, 0.5, 0.25], ["Sn", "2b", 0, 0, 0.5], ["Ge", "2d", 0, 0.5, 0.75], ["As", "8g", 0.2337, 0.264, 0.6306]], "relaxed_in": "r²SCAN+rVV10", "starting_structure": "a calculated one from the Materials Project", "slab": {"atoms": 48, "thickness_A": 17.4, "surface_cell": {"a": 6.03, "b": 12.07, "gamma": 90.0}}}, "values": {"mean_surface_energy_J_per_m2": 0.79, "work_function_eV": null, "mean_tensile_surface_stress_averaged_over_directions_N_per_m": 1.0, "outer_atoms_move_out_from_slab_middle_A": [{"As": 0.18}, {"As": 0.12}]}, "ground_state": {"method": "r²SCAN+rVV10", "program": "dft", "energy_above_hull_meV_per_atom": 3, "magnetic_order": "none"}, "notes_on_the_results": {"notes": ["The crystal has next to no gap, but the slab has one of 0.88 eV, and its Fermi level is taken at the middle of that. So its levels are unreliable, and aren't given as values.", "Relaxing forms new As–As bonds of 2.48 Å.", "It moves Sn atoms by up to 1.2 Å, so the values are of a face that has rearranged, and may no longer end as it was cut.", "Another cut of this face gives 0.88 J/m², as the mean of its two sides.", "Another cut of this face gives 0.87 J/m², as the mean of its two sides.", "The remaining notes are on the crystal's structure and ground state.", "In r²SCAN+rVV10, a gap as narrow as this crystal's is often half the real one, or less."]}, "run_times": {"this_property": ["The learned potential PET-OMat, first guess at the structure, which DFT may not use (8 atoms): 7 s on 4 vCPUs (AMD EPYC).", "The learned potential PET-OMat, screening and relaxations of candidate slabs, 3 runs (at most 112 atoms): from 49 s (1 face) to 7.2 min (14 faces) on 16 vCPUs (AMD EPYC), summing to 9.0 min.", "r²SCAN+rVV10 relaxation in a fixed cell, 7 runs (cell with vacuum): from 92 s (24 atoms, 25 k-points, 6 steps) to 5.5 min (48 atoms, 25 k-points, 10 steps) on 16 vCPUs (AMD EPYC), summing to 25 min.", "r²SCAN+rVV10 single point, 12 runs: from 29 s (8 atoms, 1,024 k-points) to 4.6 min (48 atoms, 49 k-points, cell with vacuum) on 16 vCPUs (AMD EPYC), summing to 27 min.", "r²SCAN+rVV10 single point with band energies, 5 runs (cell with vacuum): from 77 s (24 atoms, 64 k-points, bands at 20 k-points) to 8.0 min (48 atoms, 49 k-points, bands at 20 k-points) on 16 vCPUs (AMD EPYC), summing to 21 min.", "Together these used 22 vCPU-hours.", "These runs were for 7 cuts of its faces together."]}}